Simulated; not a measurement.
{"material": "amorphous In₇₂Si₁₉Zn₉ oxide", "family": "amorphous oxide semiconductors", "design": {"base": "In", "second": "Si", "second_percent": 19, "third": "Zn", "third_percent": 9, "fourth": null, "fourth_percent": 0}, "nominal_atomic_percent": {"In": 28.24, "O": 60.78, "Si": 7.45, "Zn": 3.53}, "method": "One cell of this glass, which learned potentials quenched from the melt and DFT then relaxed. One cell's values scatter about the glass's. Springs kept the hot anions from pairing. So fast a quench leaves more disorder than a real glass has, and the composition may really crystallise or unmix. VASP then calculated the cells in r²SCAN+rVV10 at one k-point, without spin. A cell counts as relaxed if no force is over 0.15 eV/Å. A learned potential proposes how the ions follow a strain or a field, and directions in which it slides are pinned. That can leave one cell's modulus a fifth too high. The moduli are Voigt's averages, an upper bound. Neighbours are counted within 1.32 times the cation's usual distance to its three nearest anions, and their means are over the cations. The mean bond length averages each kind of bond's median. The formation energy is from the elements' crystals and molecules, whose runs had their own cutoff and k-meshes, with no correction. The electrons' responses are plain r²SCAN's. The spectrum is of independent electrons on a finer mesh, with the empty bands raised by HSE06's shift. Tauc's line is fitted where α is 30,000 to 200,000 per cm, and no gap is given where it ends well below the cells' lowest transitions. The index is at 633 nm, from ε∞ in a finite field, with that spectrum's dispersion.", "check_against_measurements": {"summary": "Against measurements on dense films and bulk glasses of oxides and oxynitrides, this method's mean error, and its root-mean-square error in a change, were: density 1% low and 5% (45 cases); Young's modulus 18% low and 21% (29 cases); index 1% high and 3% (34 cases); dielectric constant κ 3% low and 37% (76 cases); Tauc gap 13% low and 23% (31 cases, and 1 with no value). Over amorphous materials of all sorts, they were 1% high and 2% for 50 bond lengths, and 1% high and 13% for 53 coordination numbers. No formation energy or thermal conductivity was compared.", "properties": {"density": {"bar": "met", "least_change_taken_as_resolved": "12%"}, "Young's modulus": {"bar": "missed, with an error in a change of 21% (23% among films), against a bar of 11% and 64% for predicting no change", "least_change_taken_as_resolved": "26%"}, "refractive index": {"bar": "missed, with an error in a change of 4.1% among films, against a bar of 3.5% and 19% for predicting no change", "least_change_taken_as_resolved": "7%"}, "dielectric constant κ": {"bar": "missed, with an error in a change of 37% (45% among films), against a bar of 15% and 90% for predicting no change", "least_change_taken_as_resolved": "57%"}, "mean bond length": {"bar": "missed, with an error in a change of 2.7% among films, against a bar of 2% and 22% for predicting no change", "least_change_taken_as_resolved": "4%"}, "mean coordination number": {"bar": "missed, with an error in a change of 13% (15% among films), against a bar of 10% and 69% for predicting no change", "least_change_taken_as_resolved": "17%"}}}, "atoms_in_the_cell": {"In": 28, "O": 59, "Si": 7, "Zn": 3}, "density_g_per_cm3": 6.217, "youngs_modulus_gpa": 93.5, "mean_coordination": 5.263, "mean_bond_length_angstrom": 2.07, "formation_energy_ev_per_atom": -2.037, "bulk_modulus_gpa": 105.737, "shear_modulus_gpa": 34.562, "failures": [], "structure_from_the_learned_potential": {"cubic_cell_side_angstrom": 10.691, "positions_angstrom": {"In": [[7.353, 6.529, 10.225], [3.212, 2.425, 10.537], [5.927, 7.617, 7.398], [8.67, 10.617, 3.676], [3.823, 8.862, 10.409], [4.908, 3.966, 8.501], [1.834, 7.763, 2.297], [3.326, 2.096, 5.293], [5.453, 7.071, 2.083], [2.679, 4.831, 2.661], [0.068, 10.284, 10.408], [0.759, 1.919, 2.673], [1.515, 1.061, 8.082], [4.946, 0.261, 8.323], [1.889, 4.737, 6.487], [5.394, 9.76, 4.798], [6.823, 10.065, 0.125], [8.61, 9.895, 7.224], [10.496, 3.96, 9.441], [0.899, 9.493, 5.062], [5.174, 4.884, 5.054], [8.592, 2.212, 1.263], [6.61, 2.006, 5.769], [7.969, 4.57, 3.338], [1.989, 8.434, 8.025], [8.29, 1.88, 8.545], [9.936, 2.693, 5.711], [7.81, 4.799, 7.162]], "O": [[9.187, 8.841, 2.877], [2.52, 6.89, 6.664], [6.557, 6.083, 6.032], [3.491, 6.596, 1.737], [0.318, 8.453, 1.017], [5.946, 8.086, 0.232], [9.518, 3.894, 2.136], [6.252, 8.508, 3.329], [3.102, 9.342, 1.658], [0.398, 7.485, 5.191], [6.114, 5.379, 0.767], [7.949, 3.67, 5.221], [3.362, 4.584, 9.765], [10.603, 8.177, 8.315], [10.288, 0.966, 1.235], [9.296, 6.402, 6.749], [4.801, 0.687, 6.205], [1.183, 2.369, 9.718], [9.193, 5.865, 9.254], [0.13, 4.8, 5.367], [8.878, 6.286, 4.2], [2.115, 3.097, 3.742], [6.824, 0.575, 4.282], [1.981, 10.008, 9.537], [1.216, 5.259, 8.385], [4.617, 7.958, 5.638], [7.074, 0.121, 8.759], [2.555, 7.186, 9.721], [1.046, 5.119, 0.19], [3.618, 1.854, 8.53], [4.841, 0.02, 10.481], [2.527, 1.27, 1.441], [8.806, 6.82, 1.166], [7.013, 8.952, 6.103], [6.211, 5.654, 3.426], [2.581, 8.381, 4.211], [1.934, 10.122, 6.743], [1.618, 0.048, 3.45], [4.095, 3.662, 1.631], [4.449, 8.846, 8.333], [7.362, 0.594, 1.729], [9.496, 3.531, 7.612], [9.758, 1.74, 3.871], [3.867, 4.047, 6.596], [8.001, 7.974, 8.439], [9.665, 9.946, 5.418], [3.344, 5.812, 4.521], [6.573, 3.065, 7.623], [5.481, 2.976, 10.337], [5.139, 2.88, 4.467], [4.244, 0.419, 3.362], [0.944, 5.98, 2.805], [8.675, 3.106, 10.131], [6.24, 5.749, 8.575], [8.412, 1.259, 6.547], [10.008, 0.395, 8.582], [6.694, 3.165, 2.04], [8.802, 9.293, 0.184], [1.422, 2.425, 6.373]], "Si": [[9.397, 8.343, 1.382], [9.415, 7.13, 8.234], [5.596, 3.867, 1.004], [2.942, 0.06, 2.451], [2.116, 5.617, 9.729], [3.203, 7.294, 5.242], [10.104, 6.279, 5.255]], "Zn": [[7.307, 7.436, 4.598], [10.303, 5.55, 1.514], [5.848, 1.507, 2.827]]}}, "structure_relaxed_by_dft": {"cubic_cell_side_angstrom": 10.673, "positions_angstrom": {"In": [[7.329, 6.531, 10.201], [3.224, 2.389, 10.513], [5.912, 7.61, 7.379], [8.64, 10.587, 3.683], [3.815, 8.846, 10.4], [4.899, 3.955, 8.477], [1.829, 7.743, 2.292], [3.317, 2.086, 5.271], [5.439, 7.058, 2.08], [2.671, 4.814, 2.644], [0.06, 10.25, 10.388], [0.731, 1.953, 2.657], [1.511, 1.062, 8.069], [4.931, 0.263, 8.301], [1.888, 4.722, 6.486], [5.375, 9.748, 4.782], [6.798, 10.058, 0.124], [8.596, 9.875, 7.219], [10.481, 3.946, 9.435], [0.897, 9.49, 5.041], [5.181, 4.879, 5.038], [8.573, 2.195, 1.264], [6.597, 2.0, 5.754], [7.98, 4.564, 3.321], [1.999, 8.423, 8.006], [8.266, 1.883, 8.534], [9.919, 2.682, 5.704], [7.802, 4.798, 7.146]], "O": [[9.153, 8.81, 2.883], [2.531, 6.868, 6.66], [6.559, 6.081, 6.021], [3.479, 6.577, 1.717], [0.304, 8.425, 1.018], [5.928, 8.082, 0.23], [9.55, 3.857, 2.137], [6.231, 8.502, 3.315], [3.069, 9.338, 1.652], [0.431, 7.474, 5.196], [6.098, 5.376, 0.757], [7.941, 3.666, 5.206], [3.37, 4.568, 9.751], [10.593, 8.171, 8.322], [10.266, 0.951, 1.229], [9.299, 6.394, 6.737], [4.781, 0.685, 6.187], [1.189, 2.369, 9.702], [9.178, 5.847, 9.243], [0.136, 4.783, 5.36], [8.88, 6.279, 4.186], [2.114, 3.093, 3.735], [6.802, 0.579, 4.27], [1.977, 9.996, 9.521], [1.215, 5.251, 8.384], [4.612, 7.943, 5.629], [7.052, 0.119, 8.747], [2.552, 7.177, 9.714], [1.067, 5.093, 0.217], [3.612, 1.861, 8.496], [4.812, 0.041, 10.464], [2.502, 1.284, 1.439], [8.771, 6.787, 1.172], [6.997, 8.949, 6.093], [6.222, 5.655, 3.416], [2.588, 8.378, 4.197], [1.927, 10.115, 6.726], [1.603, 0.079, 3.458], [4.102, 3.639, 1.632], [4.428, 8.831, 8.316], [7.329, 0.593, 1.724], [9.479, 3.527, 7.604], [9.73, 1.722, 3.871], [3.869, 4.044, 6.577], [7.989, 7.956, 8.42], [9.639, 9.901, 5.414], [3.348, 5.802, 4.501], [6.565, 3.059, 7.604], [5.495, 2.961, 10.309], [5.128, 2.876, 4.449], [4.226, 0.426, 3.355], [0.939, 5.968, 2.825], [8.656, 3.107, 10.125], [6.221, 5.741, 8.558], [8.398, 1.253, 6.535], [9.984, 0.394, 8.57], [6.705, 3.175, 2.038], [8.767, 9.262, 0.186], [1.416, 2.421, 6.362]], "Si": [[9.364, 8.314, 1.386], [9.41, 7.115, 8.225], [5.599, 3.857, 0.994], [2.918, 0.076, 2.448], [2.125, 5.604, 9.729], [3.198, 7.278, 5.228], [10.107, 6.269, 5.242]], "Zn": [[7.309, 7.432, 4.578], [10.295, 5.543, 1.515], [5.82, 1.528, 2.825]]}}, "run_times": ["melt and quench on the learned potential PET-MAD-S 1.6 (with VASP's single points, to correct its pressure), 6 runs (97 to 100 atoms): 2,476 to 4,599 s each on 16 vCPUs (AMD EPYC).", "r²SCAN+rVV10 relaxation in VASP, 6 runs (97 to 100 atoms): 1,089 to 4,959 s each on 16 vCPUs (AMD EPYC, Intel Xeon).", "r²SCAN response to a field in VASP, 4 runs (99 to 100 atoms): 1,124 to 1,550 s each on 16 vCPUs (Intel Xeon).", "r²SCAN+rVV10 force constants in VASP, 4 runs (99 to 100 atoms): 1,255 to 3,566 s each on 16 vCPUs (AMD EPYC).", "r²SCAN+rVV10 elastic constants in VASP, 6 runs (97 to 100 atoms): 1,777 to 4,433 s each on 16 vCPUs (AMD EPYC, Intel Xeon).", "HSE06 levels in VASP, 4 runs (99 to 100 atoms): 203 to 289 s each on 16 vCPUs (AMD EPYC, Intel Xeon).", "r²SCAN optical spectrum in VASP, 4 runs (99 to 100 atoms): 993 to 2,116 s each on 16 vCPUs (AMD EPYC, Intel Xeon)."]}